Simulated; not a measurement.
{"formula": "CsUO2(SeO3)Cl", "space_group": "P2_1/c", "property": "spin–orbit splittings at the band edges", "method": {"name": "r²SCAN with spin–orbit coupling", "program": "dft", "known_error": "In our tests on 11 semiconductors with no atom heavier than tellurium, r²SCAN's split-off energies were typically 5% under the measured ones (in Carrier and Wei, arXiv:cond-mat/0403409), while its gaps are usually too narrow, and its spin splittings have had only one test against measurement (Sakano et al., arXiv:1205.3005)."}, "notes": ["The bands, and so the gap, were made self-consistent with spin–orbit coupling, with no atom moved.", "The crystal has an inversion, which with time reversal keeps every level twofold, so no band's spins are split.", "Coordinates of k are in the reciprocal axes of the conventional cell.", "The remaining notes are on the crystal's structure and ground state.", "Where empty 5f levels set the gap, that in r²SCAN can be far narrower than a hybrid functional's, and we haven't tested it against measurement.", "With spin–orbit coupling a gap in r²SCAN is usually too narrow, so it needn't be nearer the real one than the gap without."], "caution": "The crystal's structure or ground state is in some doubt; see the notes after the results.", "values": {"r²SCAN_gap_without_the_coupling_eV": 2.45, "r²SCAN_gap_with_the_coupling_eV": 2.18, "valence_top_at": "Γ", "conduction_bottom_at": "zone-boundary point k = (0.5, 0, 0)", "valence_spin_splitting_meV": 0, "valence_spin_splitting_coefficient_α_eV_Å": 0, "conduction_spin_splitting_meV": 0, "conduction_spin_splitting_coefficient_α_eV_Å": 0}, "structure": {"cell": {"a": 6.58, "b": 11.068, "c": 12.471, "beta": 119.07}, "sites": [["Cs", "4e", 0.0838, 0.003, 0.3147], ["U", "4e", 0.4105, 0.1659, 0.0537], ["Se", "4e", 0.1889, 0.6634, 0.5326], ["Cl", "4e", 0.3633, 0.1069, 0.617], ["O", "4e", 0.0887, 0.1327, 0.0787], ["O", "4e", 0.211, 0.1989, 0.8959], ["O", "4e", 0.2817, 0.7337, 0.966], ["O", "4e", 0.3354, 0.5453, 0.5096], ["O", "4e", 0.3945, 0.6331, 0.2892]], "relaxed_in": "r²SCAN", "starting_structure": "a measured one from the Crystallography Open Database"}, "ground_state": {"method": "r²SCAN", "program": "dft", "energy_above_hull_meV_per_atom": 0, "magnetic_order": "none"}, "notes_on_the_results": {"notes": ["Without the coupling, neither edge is a threefold level that lies clear of the other bands, so no split-off energy is given.", "The remaining notes are on the crystal's structure and ground state.", "The ground state's band edges weren't searched for again with spin–orbit coupling, so its gap with that may be too wide."]}, "run_times": {"this_property": ["r²SCAN+SOC single point with band energies (36 atoms, 12 k-points, with a search for the band edges over many further k-points): 44 s on 16 vCPUs (AMD EPYC)."]}}